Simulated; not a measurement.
{"material": "Pnnm CrB₄(101) on Pm-3m LuPd(100)", "family": "joints between two conductors", "design": {"substrate": "LuPd", "film": "CrB4", "fit": 1}, "method": "One abrupt interface between two stoichiometric slabs in vacuum, at 0 K, with the film strained to the substrate. Indices are on the axes of each space group's standard setting. Each crystal was relaxed beforehand in r²SCAN+rVV10 in VASP. The learned potential PET-MAD ranked its faces and endings, and with D3 chose the arrangement, and but for magnetic metals and some other magnets set the film's thinning and inner displacements and each slab's far face, which DFT holds as they are. r²SCAN+rVV10 in our DFT code (PAW, 480 eV, dipole correction) relaxed up to 6 Å on each side of the interface, and the same atoms of each slab alone, for up to three pairs of endings. The values are those of the pair with the highest work of separation less the cost of its two cuts, which is the potential's less what the bare slabs gain in DFT.", "check_against_measurements": {"summary": "The works were compared with published values for 30 pairs. The 6 pairs of solid elements, whose values rest on estimated surface energies, were 0.27 J/m² off (root mean square), but the 24 of a metal on a carbide, nitride or boride, mostly measured as liquid drops and then raised by 28% (the median by which the solid metals' calculated surface energies exceed their liquids' measured surface tensions), were 1.3 J/m² too high on average, and their differences hardly beat predicting none (1.15 against 1.26 J/m²). The work functions of 41 faces, nearly all of elements, were 0.31 eV off, and 0.11 eV too low on average. Works between other compounds, and the distance, are unchecked. About a fifth of the library was added after this comparison: most of its magnets, ordered alloys and semimetals, every crystal of over 24 atoms, and those with Pr, Nd or a noble gas.", "properties": {"work of separation": {"bar": "missed, with an error in a change of 1.18 J/m², against a bar of 0.45 and 1.44 for predicting no change", "least_change_taken_as_resolved": "1.45 J/m²"}, "contact potential": {"bar": "missed, with an error in a change of 0.41 eV, against a bar of 0.30 and 0.82 for predicting no change", "least_change_taken_as_resolved": "0.45 eV"}}}, "known_limit": "Where our DFT code holds a lanthanide's 4f shell in the core, it uses pslibrary's PAW files with an added f projector. That projector was set by agreement with VASP, so a repeat in VASP isn't wholly independent.", "warnings": ["The 4f electrons of Lu are held in the core, as for a trivalent atom, by pslibrary's PAW files with an added f projector that was set by agreement with VASP.", "Nothing tests how far the two crystals would react in time, or whether this interface could be grown. Other faces, endings or oxygen contents can give very different values."], "substrate": {"formula": "LuPd", "space_group": "Pm-3m", "lattice_lengths_A": [3.395, 3.395, 3.395], "face": "(100)", "cells_in_the_ending": 1, "outer_planes_before_relaxing": "Lu, Pd at 1.7 Å", "on_the_relaxed_bare_face": "each element's outermost atom lies at a depth of 0.0 Å for Lu and 1.5 Å for Pd", "bare_work_function_eV": 3.69}, "film": {"formula": "CrB4", "space_group": "Pnnm", "lattice_lengths_A": [4.706, 5.452, 2.845], "face": "(101)", "cells_in_the_ending": 1, "outer_planes_before_relaxing": "B₄, Cr₂ at 0.5 Å, B₄ at 1.0 Å, B₄ at 2.5 Å", "on_the_relaxed_bare_face": "each element's outermost atom lies at a depth of 0.0 Å for B and 0.6 Å for Cr", "note": "The lattice lengths are the unstrained crystal's, and the bare levels the strained film's.", "bare_work_function_eV": 5.34}, "fit": "2 cells of CrB₄(101) on 5 of LuPd(100), with [11-1] along [012], in 57.6 Å² and 140 atoms; the film is strained by −1.5% and −2.4% in the plane and +0.9% along its normal", "values": {"work_of_separation_J_per_m2": 3.34, "shortest_distance_across_A": 2.49, "contact_potential_eV": 1.65}, "standard_errors": {}, "definitions": {"work_of_separation_J_per_m2": "The energy to part the interface into two relaxed slabs, with the film still strained.", "shortest_distance_across_A": "The shortest distance between an atom of the substrate and one of the film.", "contact_potential_eV": "The film's work function less the substrate's, on the bare faces that join."}, "search": ["the learned potential PET-MAD, with D3's dispersion, relaxed 32 placings of 2 pairs of endings, and has a work of separation of 3.89 J/m² for this one", "LuPd ends, before relaxing and in one cell of its face, in Lu, Pd at 1.7 Å", "CrB₄ ends, before relaxing and in one cell of its face, in B₄, Cr₂ at 0.5 Å, B₄ at 1.0 Å, B₄ at 2.5 Å"], "other_endings": ["in the same DFT with LuPd ending in Pd, Lu at 1.7 Å, which ranks 0.57 J/m² behind: contact potential +0.80 eV and work of separation 2.76 J/m², with a bare work function of 4.54 eV for LuPd and B–Pd nearest across (its joined cell's furthest atom, of Pd, moved 0.48 Å)"], "bonding": "shortest distance across 2.49 Å (B–Lu, the film's atom first); contacts within 1.17 times their covalent radii and 0.7 Å of both atoms' shortest: B–Lu 27.8 per nm² at 2.49–3.05 Å, Cr–Lu 6.9 per nm² at 2.79–3.09 Å", "structure": {"cell_A": [[3.396, 6.791, 0.0], [-6.791, 3.396, 0.0], [0.0, 0.0, 38.4]], "symbols": "Pd Lu Pd Lu Pd Lu Pd Lu Pd Lu Pd Lu Pd Lu Pd Lu Pd Lu Pd Lu Pd Lu Pd Lu Pd Lu Pd Lu Pd Lu Pd Lu Pd Lu Pd Lu Pd Lu Pd Lu B B B B Cr Cr B B B B B B B B Cr Cr B B B B B B B B Cr Cr B B B B B B B B Cr Cr B B B B B B B B Cr Cr B B B B B B B B Cr Cr B B B B B B B B Cr Cr B B B B B B B B Cr Cr B B B B B B B B Cr Cr B B B B B B B B Cr Cr B B B B", "substrate_atoms": 40, "positions_from_the_learned_potential_A": [[-1.7, 5.09, 6.99], [-3.4, 3.39, 8.43], [-1.7, 5.09, 10.19], [-3.4, 3.4, 11.87], [-1.7, 5.09, 13.57], [-3.39, 3.41, 15.21], [-1.65, 5.04, 16.85], [-3.29, 3.4, 18.56], [-1.7, 8.48, 6.99], [-3.4, 6.78, 8.43], [-1.7, 8.49, 10.19], [-3.4, 6.79, 11.87], [-1.7, 8.49, 13.57], [-3.39, 6.79, 15.39], [-1.69, 8.55, 16.93], [-3.41, 6.89, 19.05], [-5.1, 5.09, 6.99], [-3.4, 10.18, 8.43], [-5.1, 5.09, 10.19], [0.0, 0.0, 11.87], [-5.09, 5.09, 13.57], [3.39, 6.78, 15.21], [-5.1, 5.04, 16.93], [3.24, 6.8, 18.53], [1.7, 5.09, 6.99], [-0.0, 3.39, 8.43], [1.7, 5.09, 10.19], [0.0, 3.4, 11.87], [1.7, 5.09, 13.57], [0.03, 3.38, 15.22], [1.64, 5.12, 16.86], [0.14, 3.42, 18.63], [-1.7, 1.69, 6.99], [-0.0, 6.78, 8.43], [-1.7, 1.7, 10.19], [0.0, 6.79, 11.87], [-1.7, 1.7, 13.57], [-0.02, 6.81, 15.24], [-1.7, 1.72, 16.87], [-0.16, 6.73, 18.66], [-4.6, 2.8, 31.41], [-3.5, 7.97, 31.4], [-4.86, 4.4, 31.22], [-1.05, 1.44, 31.21], [0.22, 8.23, 30.88], [-3.17, 9.92, 30.88], [1.9, 5.21, 30.69], [-1.94, 8.25, 30.7], [1.63, 6.88, 30.51], [0.54, 1.66, 30.5], [-2.5, 9.12, 29.12], [1.97, 4.18, 29.12], [-6.15, 4.0, 28.94], [1.07, 7.78, 28.94], [0.61, 2.7, 28.53], [2.31, 6.09, 28.53], [-4.52, 3.08, 28.15], [-3.27, 7.8, 28.15], [-4.8, 4.75, 27.98], [-0.79, 1.2, 27.98], [-3.85, 8.67, 26.68], [-1.06, 8.83, 26.69], [2.68, 6.95, 26.5], [-5.37, 5.63, 26.51], [-0.75, 2.24, 26.11], [0.95, 5.64, 26.11], [-2.47, 9.42, 25.72], [-4.61, 7.34, 25.72], [-6.14, 4.3, 25.54], [1.27, 7.53, 25.54], [1.58, 4.81, 24.22], [-2.45, 8.36, 24.23], [1.28, 6.49, 24.06], [0.03, 1.75, 24.07], [-2.13, 1.78, 23.7], [-5.53, 3.48, 23.7], [-3.84, 8.94, 23.24], [-0.9, 8.57, 23.29], [-0.74, 0.43, 23.11], [-5.22, 5.38, 23.1], [-4.88, 2.67, 21.81], [-3.77, 7.89, 21.66], [-5.17, 4.36, 21.61], [-1.3, 1.32, 21.63], [-0.07, 8.15, 21.27], [-3.48, 9.82, 21.29], [1.62, 5.11, 20.7], [-2.14, 8.31, 20.72], [1.37, 6.8, 20.68], [0.23, 1.56, 20.64], [0.49, 4.5, 31.41], [-1.81, 2.88, 31.4], [0.23, 6.1, 31.22], [-2.75, 6.54, 31.21], [-4.87, 6.53, 30.88], [-1.47, 4.83, 30.88], [-3.2, 3.51, 30.69], [-0.25, 3.16, 30.7], [-3.47, 5.18, 30.51], [-1.16, 6.75, 30.5], [-0.81, 4.02, 29.12], [-3.12, 2.48, 29.12], [-1.06, 5.7, 28.94], [-4.02, 6.08, 28.94], [-1.09, 7.79, 28.53], [-2.79, 4.39, 28.53], [0.57, 4.78, 28.15], [-1.57, 2.7, 28.15], [0.3, 6.45, 27.98], [-2.48, 6.3, 27.98], [-2.15, 3.57, 26.68], [0.63, 3.74, 26.69], [-2.42, 5.25, 26.5], [-0.28, 7.32, 26.51], [-2.45, 7.33, 26.11], [-4.14, 3.94, 26.11], [-0.78, 4.32, 25.72], [-2.92, 2.25, 25.72], [-1.05, 6.0, 25.54], [-3.83, 5.83, 25.54], [-3.53, 3.11, 24.25], [-0.73, 3.27, 24.23], [-3.8, 4.78, 24.06], [-1.65, 6.86, 24.05], [-3.82, 6.86, 23.66], [-0.43, 5.18, 23.66], [-2.15, 3.87, 23.29], [0.8, 3.51, 23.25], [-2.41, 5.53, 23.08], [-0.1, 7.08, 23.07], [0.24, 4.38, 21.71], [-2.09, 2.83, 21.82], [-0.09, 6.07, 21.52], [-3.08, 6.3, 21.62], [-5.19, 6.4, 21.27], [-1.79, 4.73, 21.17], [-3.5, 3.43, 21.04], [-0.56, 2.99, 20.98], [-3.81, 5.01, 20.65], [-1.54, 6.73, 20.76]], "relaxed_positions_A": [[-1.7, 5.09, 6.99], [-3.4, 3.39, 8.43], [-1.7, 5.09, 10.19], [-3.4, 3.4, 11.87], [-1.7, 5.09, 13.57], [-3.4, 3.4, 15.2], [-1.69, 5.04, 16.84], [-3.3, 3.39, 18.5], [-1.7, 8.48, 6.99], [-3.4, 6.78, 8.43], [-1.7, 8.49, 10.19], [-3.4, 6.79, 11.87], [-1.7, 8.49, 13.57], [-3.39, 6.8, 15.34], [-1.7, 8.58, 16.89], [-3.42, 6.91, 18.92], [-5.1, 5.09, 6.99], [-3.4, 10.18, 8.43], [-5.1, 5.09, 10.19], [0.0, 0.0, 11.87], [-5.09, 5.09, 13.57], [3.39, 6.8, 15.2], [-5.08, 5.04, 16.88], [3.25, 6.85, 18.47], [1.7, 5.09, 6.99], [-0.0, 3.39, 8.43], [1.7, 5.09, 10.19], [0.0, 3.4, 11.87], [1.7, 5.09, 13.57], [0.01, 3.39, 15.22], [1.68, 5.13, 16.83], [0.15, 3.46, 18.54], [-1.7, 1.69, 6.99], [-0.0, 6.78, 8.43], [-1.7, 1.7, 10.19], [0.0, 6.79, 11.87], [-1.7, 1.7, 13.57], [-0.01, 6.8, 15.23], [-1.71, 1.73, 16.85], [-0.16, 6.74, 18.55], [-4.61, 2.78, 31.35], [-3.51, 7.96, 31.34], [-4.87, 4.39, 31.16], [-1.05, 1.43, 31.15], [0.22, 8.21, 30.82], [-3.17, 9.9, 30.82], [1.9, 5.2, 30.63], [-1.95, 8.23, 30.64], [1.62, 6.86, 30.45], [0.54, 1.64, 30.44], [-2.51, 9.1, 29.06], [1.97, 4.16, 29.06], [-6.16, 3.98, 28.88], [1.07, 7.77, 28.88], [0.61, 2.68, 28.47], [2.3, 6.08, 28.47], [-4.52, 3.06, 28.09], [-3.27, 7.78, 28.09], [-4.8, 4.73, 27.92], [-0.79, 1.19, 27.92], [-3.85, 8.65, 26.63], [-1.07, 8.81, 26.63], [2.68, 6.93, 26.45], [-5.38, 5.61, 26.45], [-0.75, 2.22, 26.05], [0.95, 5.62, 26.05], [-2.48, 9.4, 25.66], [-4.62, 7.33, 25.66], [-6.14, 4.29, 25.48], [1.26, 7.52, 25.48], [1.58, 4.8, 24.17], [-2.44, 8.35, 24.17], [1.3, 6.47, 24.0], [0.05, 1.75, 24.01], [-2.12, 1.77, 23.63], [-5.52, 3.47, 23.63], [-3.85, 8.94, 23.21], [-0.89, 8.56, 23.24], [-0.73, 0.43, 23.06], [-5.21, 5.37, 23.05], [-4.89, 2.65, 21.73], [-3.8, 7.89, 21.64], [-5.18, 4.33, 21.54], [-1.31, 1.31, 21.56], [-0.07, 8.13, 21.25], [-3.48, 9.81, 21.23], [1.6, 5.1, 20.67], [-2.18, 8.22, 20.73], [1.36, 6.79, 20.65], [0.23, 1.54, 20.62], [0.49, 4.48, 31.35], [-1.81, 2.86, 31.34], [0.23, 6.08, 31.16], [-2.75, 6.52, 31.15], [-4.87, 6.52, 30.82], [-1.47, 4.81, 30.82], [-3.2, 3.5, 30.63], [-0.25, 3.14, 30.64], [-3.47, 5.17, 30.45], [-1.16, 6.73, 30.44], [-0.81, 4.01, 29.06], [-3.12, 2.47, 29.06], [-1.06, 5.68, 28.88], [-4.02, 6.07, 28.88], [-1.09, 7.77, 28.47], [-2.79, 4.38, 28.47], [0.57, 4.76, 28.09], [-1.57, 2.69, 28.09], [0.3, 6.43, 27.92], [-2.49, 6.28, 27.92], [-2.15, 3.56, 26.63], [0.63, 3.72, 26.63], [-2.42, 5.23, 26.45], [-0.28, 7.31, 26.45], [-2.45, 7.32, 26.05], [-4.15, 3.92, 26.05], [-0.78, 4.31, 25.66], [-2.92, 2.23, 25.66], [-1.05, 5.99, 25.48], [-3.83, 5.82, 25.48], [-3.51, 3.1, 24.18], [-0.72, 3.27, 24.17], [-3.79, 4.78, 24.0], [-1.65, 6.85, 24.0], [-3.81, 6.86, 23.59], [-0.42, 5.16, 23.61], [-2.14, 3.86, 23.23], [0.8, 3.49, 23.19], [-2.41, 5.53, 23.04], [-0.1, 7.06, 23.04], [0.22, 4.36, 21.6], [-2.08, 2.8, 21.74], [-0.08, 6.04, 21.45], [-3.04, 6.35, 21.54], [-5.17, 6.39, 21.23], [-1.8, 4.71, 21.12], [-3.51, 3.42, 21.0], [-0.58, 2.96, 20.87], [-3.79, 5.01, 20.64], [-1.52, 6.71, 20.67]], "largest_force_eV_per_A": 0.064}, "run_times": ["structure search with the learned potential PET-MAD and D3 (140 atoms): 318 s on 16 vCPUs (AMD EPYC).", "r²SCAN+rVV10 relaxation of a slab in our DFT code, 4 runs (40 to 140 atoms): 167 to 1,467 s each on 16 vCPUs (Intel Xeon).", "r²SCAN+rVV10 single point of a slab in our DFT code, 4 runs (40 to 140 atoms): 135 to 782 s each on 16 vCPUs (Intel Xeon).", "r²SCAN+rVV10 relaxation of a slab in our DFT code (100 atoms): 133 s on 16 vCPUs (Intel Xeon).", "r²SCAN+rVV10 single point of a slab in our DFT code (100 atoms): 95 s on 16 vCPUs (Intel Xeon)."]}